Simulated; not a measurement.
{"formula": "MgMoO4", "space_group": "C2/m", "property": "relaxed structure and ground state", "method": {"name": "r²SCAN0", "program": "dft", "in_general": "The crystal is relaxed with density functional theory in a plane-wave PAW code, using r²SCAN0, a hybrid of r²SCAN with a quarter of exact exchange, with spin. DFT starts from a learned potential's guess (PET-MAD or PET-OMat) where that lies near the starting structure, and from the starting structure too where the guess goes far. A few collinear magnetic orders are tried wherever a moment survives, and the relaxation keeps the starting symmetry unless such an order lowers it. All this is at 0 K, for perfectly ordered crystals, without zero-point energy, spin–orbit coupling, a Hubbard U or long-range dispersion forces. Here r²SCAN relaxes each crystal first and searches its magnetic orders. r²SCAN0 then relaxes it again on a coarser k-mesh, and its energy is corrected to the usual mesh by the change that r²SCAN shows between the two. In HSE06, where we tested it, that leaves an error of about 2 meV per atom in an insulator, and up to 20 in a metal. Where both functionals give a crystal no moments and a gap of over 0.15 eV, and r²SCAN shows that the coarser mesh displaces its structure, that is corrected in the same way."}, "structure": {"cell": {"a": 10.228, "b": 9.218, "c": 6.995, "beta": 107.12}, "sites": [["Mg", "4g", 0, 0.1793, 0], ["Mg", "4i", 0.2009, 0, 0.3579], ["Mo", "4h", 0, 0.25, 0.5], ["Mo", "4i", 0.27, 0, 0.9049], ["O", "4i", 0.1413, 0, 0.0389], ["O", "4i", 0.1999, 0, 0.6462], ["O", "8j", 0.0413, 0.153, 0.3044], ["O", "8j", 0.1344, 0.3449, 0.0289], ["O", "8j", 0.1412, 0.3554, 0.6075]], "relaxed_in": "r²SCAN0", "starting_structure": "a measured one from the Crystallography Open Database", "before_relaxation": {"space_group": "C2/m", "cell": {"a": 10.157, "b": 9.246, "c": 7.03, "beta": 105.9}, "sites": [["Mg", "4g", 0, 0.1766, 0], ["Mg", "4i", 0.1986, 0, 0.3593], ["Mo", "4h", 0, 0.2534, 0.5], ["Mo", "4i", 0.2712, 0, 0.9047], ["O", "4i", 0.1393, 0, 0.0383], ["O", "4i", 0.2003, 0, 0.6318], ["O", "8j", 0.0387, 0.1513, 0.3036], ["O", "8j", 0.1309, 0.3482, 0.0225], ["O", "8j", 0.1342, 0.3573, 0.6113]]}}, "values": {"volume_Å3_per_atom": 13.13, "density_g_per_cm3": 3.88, "formation_energy_eV_per_atom": -2.443, "band_gap_eV": 6.46, "least_direct_gap_eV": 6.52, "magnetic_order": "none"}, "measured": ["Measured at 293 K: a = 10.157 Å, b = 9.246 Å, c = 7.030 Å and β = 105.90° (Gemmi et al., Journal of Applied Crystallography, 2015; COD 2300504). The relaxed volume is 0.7% smaller. In the measured cell, the relaxed fractional coordinates put every atom within 0.11 Å of its measured place."], "notes_on_the_results": {"notes": ["Relaxed MgMoO₄: space group C2/m, 24 atoms in the primitive cell, 13.13 Å³ per atom, 3.88 g/cm³", "Neighbours: Mg1 and Mg2 have 6 O at 2.02 to 2.16 Å [MgO₆ octahedron, angles 80 to 99°]. Mo1 and Mo2 have 4 O at 1.72 to 1.83 Å [MoO₄ tetrahedron, angles 105 to 120°]. O1 has 1 Mo at 1.83 Å and 3 Mg (1 at 2.13 and 2 at 2.16 Å). O2, O4 and O5 have 1 Mo at 1.72 to 1.74 Å and 1 Mg at 2.02 to 2.05 Å. O3 has 1 Mo at 1.79 Å and 2 Mg at 2.06 and 2.11 Å. The shortest Mg–Mg distance is 3.19 Å and Mg–Mo 3.42 Å.", "Formation energy: −2.443 eV per atom, from hcp Mg (space group P6_3/mmc), bcc Mo (space group Im-3m) and O₂ molecules.", "Magnetism: no moments.", "r²SCAN had relaxed the crystal to 13.38 Å³ per atom.", "Band gap (r²SCAN0): 6.46 eV, indirect, from the zone-boundary point k = (1, 0, 0) to Γ. The least direct gap is 6.52 eV, at Γ. On this structure r²SCAN's gap is 4.30 eV, and its least direct gap is 4.35 eV. Here k is in the reciprocal axes of the conventional cell."]}, "run_times": {"this_calculation": ["r²SCAN single point, 2 runs (24 atoms): 7 s (36 k-points, spin-polarised) and 7 s (147 k-points) on 16 vCPUs.", "r²SCAN single point, 2 runs (24 atoms): 6 s (12 k-points) and 38 s (120 k-points) on 4 vCPUs.", "r²SCAN relaxation (24 atoms, 36 k-points, 5 steps): 14 s on 4 vCPUs (Intel Xeon 6975P-C).", "r²SCAN0 relaxation (24 atoms, 12 k-points, 6 steps): 39 s on 16 vCPUs (AMD EPYC).", "r²SCAN single point with band energies, 4 runs (24 atoms, 36 k-points): from 5 s to 13 s (both of those: bands at 17 k-points) on 16 vCPUs, summing to 34 s.", "r²SCAN0 single point with band energies (24 atoms, 18 k-points, bands at 5 k-points): 24 s on 16 vCPUs (AMD EPYC).", "Together these used 33 vCPU-minutes."]}}